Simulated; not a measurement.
{"formula": "ScFeAl", "space_group": "Imma", "property": "magnetic ground state among collinear orders", "method": {"name": "r²SCAN", "program": "dft", "known_error": "On metals of V to Ni other than oxides and halides in our tests, it told rightly whether a magnet has a net moment or is an antiferromagnet in 82 of 96, made strong magnets' net moments 14% too large on average, and gave moments to 13 of 22 that have no magnetic order. Its competing phases and elements may have used any of our builds. Put on one zero, their energies agreed within 0.13 meV per atom in nine of ten, but about one magnetic run in fifty ended in another state."}, "notes": ["The moments are spins alone, and a site's is that within a sphere whose radius is about 0.4 of its atom's shortest bond.", "Moments that are too large can reverse the polarisation's sign, as they do in iron.", "r²SCAN puts the magnetic metals Cr, Fe and Co too low in energy beside many of their compounds, so one that has been made can seem unstable, most of all where that element is among its competing phases.", "In our tests r²SCAN made most magnetic metals' net moments too large, a few by over half. A weak moment can be several times too large, and even a large one may not be real."], "caution": "Some of these results are doubtful; see the notes after them.", "structure": {"cell": {"a": 5.131, "b": 5.237, "c": 7.237}, "sites": [["Sc", "4e", 0, 0.25, 0.6168], ["Fe", "4c", 0.25, 0.25, 0.25], ["Al", "4a", 0, 0, 0]], "relaxed_in": "r²SCAN", "starting_structure": "a calculated one from the Alexandria database"}, "values": {"magnetic_order": "ferromagnetic", "kind_of_order_is_decided_in_this_method": true, "net_moment_μB_per_formula_unit": 1.64, "magnetisation_T": 0.39, "site_moments_μB": {"Sc": -0.37, "Fe": 2.45, "Al": -0.05}, "spin_polarisation_at_fermi_level_percent": -31, "list_of_orders": [{"order": "parallel spins", "energy_meV_per_magnetic_atom": 0}, {"order": "spins opposed in none of the Fe–Fe pairs at 2.57 Å, 1/4 at 4.47 Å and half at 5.24 Å", "energy_meV_per_magnetic_atom": 17.2}, {"order": "spins opposed in none of the Fe–Fe pairs at 2.57 Å, half at 4.47 Å and all at 5.24 Å", "energy_meV_per_magnetic_atom": 34}, {"order": "spins opposed in none of the Fe–Fe pairs at 2.57 Å, all at 4.47 Å and none at 5.24 Å", "energy_meV_per_magnetic_atom": 43}, {"order": "spins opposed in all of the Fe–Fe pairs at 2.57 Å, all at 4.47 Å and none at 5.24 Å", "energy_meV_per_magnetic_atom": 166}]}, "ground_state": {"method": "r²SCAN", "program": "dft", "energy_above_hull_meV_per_atom": 4}, "notes_on_the_results": {"notes": ["By their coarse meshes of k-points, the list's energies can be several meV off.", "The polarisation is averaged over about 0.1 eV, and is negative since it favours the minority spin.", "The opposed moments on Sc are too small to count in the order's name, and over 0.5 μB they would make it ferrimagnetic.", "This is the lowest state found from 12 collinear starts. The list's distances and energies, per Fe, are from rougher runs with fewer k-points, on the structure relaxed from parallel spins. With the two compared states relaxed and with the full k-points, the best other state of short period (spins opposed in none of the pairs at 2.57 Å, half at 4.47 Å and all at 5.24 Å) lies 33 meV per Fe higher. An order that turns over less often, as with two layers up and two down, or unevenly, as with one spin in four, lies closer to parallel spins, at +18.4 meV per Fe with the full k-points, but isn't counted as the best other state. The list leaves out further states, from +111 up."]}}